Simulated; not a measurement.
{"formula": "BaSrCa2Ag4", "space_group": "R-3m", "property": "Bader charges", "method": {"name": "r²SCAN, with Bader's analysis of the density", "program": "our DFT code", "known_error": "In our tests on over 100 crystals, our DFT code's and VASP's mean charges of an element differed by 0.01 e in the median, and by about 0.3 e at most, in perchlorates, where our DFT code's match a calculation with all the electrons."}, "notes": ["A Bader charge is not an oxidation state: in a salt it's usually smaller, and in an alloy it also counts how the atoms share the space.", "Our own script averages the atoms' charges, and gives any maximum of the density on a bond between two like atoms of a non-metal or metalloid to those atoms.", "Electrons between the atoms, as in an electride, count as an atom's unless the density has a maximum there."], "values": {"mean_charges_e": {"Ba": 1.1, "Sr": 1.3, "Ca": 1.32, "Ag": -1.26}, "mean_basin_volumes_Å3": {"Ba": 28.0, "Sr": 20.4, "Ca": 16.8, "Ag": 36.8}}, "structure": {"cell": {"a": 5.449, "c": 26.725}, "sites": [["Ba", "3a", 0, 0, 0], ["Sr", "3b", 0, 0, 0.5], ["Ca", "6c", 0, 0, 0.2482], ["Ag", "6c", 0, 0, 0.1275], ["Ag", "6c", 0, 0, 0.3786]], "relaxed_in": "r²SCAN", "starting_structure": "a calculated one from the Alexandria database"}, "ground_state": {"method": "r²SCAN", "program": "our DFT code", "energy_above_hull_meV_per_atom": 73, "magnetic_order": "none"}, "run_times": {"this_property": ["Our DFT code, r²SCAN single point with Bader charges (8 atoms, 500 k-points): 37 s on 4 vCPUs (Intel Xeon)."]}}